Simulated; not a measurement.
{"formula": "Cs2Li2CdF6", "space_group": "C2/m", "property": "refractive index and optical absorption", "method": {"name": "r²SCAN by independent particles, moved to HSE06's gap, without excitons, local fields, phonons or spin–orbit coupling", "program": "dft", "known_error": "In our tests on 54 crystals with direct gaps over 1.2 eV, it missed the refractive index measured below the gap by 3% on average, while Abbe numbers were about a quarter too high, and absorption near the edge was often only half the measured."}, "notes": ["The onsets rest on HSE06's gap, which is too narrow in such halides, and leave out excitons, which lower a real edge and so take back part of that error. In our tests on five, that gap lay from 1.5 eV under the measured edge of absorption to 0.3 above it.", "The remaining notes are on the crystal's structure and ground state.", "The gap of a halide in r²SCAN is typically 25 to 35% too narrow, by our tests."], "values": {"refractive_index_at_long_wavelengths": 1.48, "electronic_permittivity": 2.2, "refractive_index_at_589_nm": 1.49, "refractive_index_at_589_nm_by_polarisation": {"along a": 1.49, "along b": 1.49, "perpendicular to the ab plane": 1.5}, "birefringence_at_long_wavelengths": 0.014, "birefringence_at_589_nm": 0.015, "abbe_number": 82, "onset_of_direct_absorption_at_1_per_μm_eV": 7.85, "onset_above_band_gap_eV": 0.59, "onset_of_direct_absorption_at_10_per_μm_eV": 8.35, "direct_absorption_at_589_nm_per_μm": 0, "efficiency_of_an_ideal_solar_cell_0.5_μm_thick_by_direct_absorption_percent": 0.0}, "structure": {"cell": {"a": 10.686, "b": 6.147, "c": 6.677, "beta": 119.69}, "sites": [["Cs", "4i", 0.2225, 0, 0.6732], ["Li", "4i", 0.4162, 0, 0.2426], ["Cd", "2a", 0, 0, 0], ["F", "4i", 0.241, 0, 0.2078], ["F", "8j", 0.0004, 0.2525, 0.2416]], "relaxed_in": "r²SCAN", "starting_structure": "a calculated one from the Alexandria database"}, "ground_state": {"method": "r²SCAN", "program": "dft", "energy_above_hull_meV_per_atom": 64, "magnetic_order": "none"}, "notes_on_the_results": {"notes": ["Every transition is moved up by 1.32 eV, which makes the least direct gap 7.25 eV, as in HSE06. That is also its band gap.", "The transition across r²SCAN's least direct gap, at Γ, is forbidden or nearly so: its Kane energy 2|p|²/m is under 0.01 eV. The first transition at that point whose mean Kane energy is 1 eV or more lies 0.59 eV higher.", "Direct absorption that is under 1 per μm, but can still matter in a thick piece, begins at the least direct gap of 7.25 eV.", "Some polarisation reaches 1 per μm at 7.84 eV, and at 8.03 eV all of them do, a spread of 0.19 eV. The first polarisation lies along a and the last nearly perpendicular to the ab plane, 89° apart.", "Up to 14 eV, the mean ε₂, smoothed by 0.1 eV, has peaks of 1.1 at 9.2 eV, 1.6 at 10.5 eV, 1.6 at 11.3 eV and 1.6 at 12.4 eV."]}, "run_times": {"this_property": ["HSE06 single point with band energies (11 atoms, 3×3×3 k-mesh, bands at 6 k-points): 15 s on 16 vCPUs (Intel Xeon).", "r²SCAN single point with independent-particle optics (11 atoms, 100 k-points, 85 bands, k·p interpolation between the k-points): 60 s on 4 vCPUs (Intel Xeon).", "r²SCAN single point with independent-particle optics (11 atoms, 100 k-points, 1 k-point for the optics, 26 empty bands): 17 s on 4 vCPUs (Intel Xeon).", "Together these used 9.1 vCPU-minutes."]}}